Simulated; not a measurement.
{"formula": "Au4SnBi5", "space_group": "C2/m", "property": "relaxed structure and formation energy", "method": {"name": "r²SCAN+rVV10", "program": "our DFT code"}, "notes": ["DFT took every step of the relaxation. No distortion of lower symmetry was looked for, except any that an order of spins or orbitals brings, so the crystal may be unstable against one.", "The values with spin–orbit coupling rest on a further run, with no atom moved. All the others leave it out. In our tests on six compounds, our DFT code and VASP differed by 0.01 eV per atom on average in the coupling's effect on the formation energy.", "The hull is built from a list of measured and predicted phases of these elements, in the same method. Most of those were relaxed by a learned potential and then loosely by DFT, which in a few left the potential's cell as it was.", "In our tests the cohesive energies of 22 transition metals missed by 0.4 eV per atom on average, and a compound carries its elements' errors in proportion.", "Without spin–orbit coupling, which lowers free atoms of Tl, Pb, Bi and Po, the cohesive energy is too high.", "The states at the Fermi level are averaged over about 0.1 eV.", "A label such as Au1 counts that element's sites, in the structure's order.", "The formation energy is relative to fcc Au, grey Sn and rhombohedral Bi.", "Our list of phases has no other structure of this formula, so none was compared."], "caution": "Some of these results are doubtful; see the notes after them.", "structure": {"cell": {"a": 18.448, "b": 4.408, "c": 7.598, "beta": 118.71}, "sites": [["Au", "4i", 0.1677, 0, 1.0701], ["Au", "4i", 0.4755, 0, 0.7366], ["Sn", "2a", 0, 0, 0], ["Bi", "2c", 0, 0, 0.5], ["Bi", "4i", 0.3127, 0, 0.6747], ["Bi", "4i", 0.3535, 0, 0.1912]], "relaxed_in": "r²SCAN+rVV10", "before_relaxation": {"source": "a calculated one from the Alexandria database", "space_group": "C2/m", "cell": {"a": 17.633, "b": 4.55, "c": 7.337, "beta": 107.25}, "sites": [["Au", "4i", 0.1654, 0, 0.9763], ["Au", "4i", 0.4769, 0, 0.7477], ["Sn", "2a", 0, 0, 0], ["Bi", "2c", 0, 0, 0.5], ["Bi", "4i", 0.3153, 0, 0.7719], ["Bi", "4i", 0.3529, 0, 0.2915]]}}, "values": {"formation_energy_eV_per_atom": 0.046, "energy_above_hull_meV_per_atom": 77, "cohesive_energy_eV_per_atom": 3.1, "band_gap_eV": 0.0, "states_at_fermi_level_per_eV_per_atom": 0.35, "unenhanced_sommerfeld_coefficient_mJ_per_K2_per_mol_of_atoms": 0.81, "density_g_per_cm3": 11.96, "volume_Å3_per_atom": 27.09, "magnetic_order": "none", "formation_energy_with_spin_orbit_eV_per_atom": 0.062, "band_gap_with_spin_orbit_eV": 0.0, "states_at_fermi_level_with_spin_orbit_per_eV_per_atom": 0.32, "dimensions_of_bonding": 3, "is_polar": false, "nearest_neighbours_Å": {"Au–Bi": 2.81, "Au–Sn": 2.86}, "neighbours": {"Au1": "5 Bi (2 at 2.84, 2 at 2.86 and 1 at 3.09 Å) and 1 Sn at 2.88 Å", "Au2": "5 Bi (4 at 2.81 to 3.01 and 1 at 3.64 Å), 2 Sn at 2.86 Å and 1 Au at 3.66 Å", "Sn": "6 Au (4 at 2.86 and 2 at 2.88 Å) [octahedron, angles 79 to 101°]", "Bi1": "4 Au at 3.01 Å and 4 Bi at 3.40 Å", "Bi2": "3 Au (1 at 2.81 and 2 at 2.84 Å) and 2 Bi at 3.37 Å", "Bi3": "5 Au (4 at 2.86 to 3.09 and 1 at 3.64 Å) and 3 Bi (2 at 3.40 and 1 at 3.62 Å)"}, "shortest_distances_of_other_pairs_Å": {"Sn–Bi": 3.8}, "lowest_mixture_of_other_formulas": [{"formula": "Au3SnBi2", "space_group": "Cmcm", "share_of_atoms": 0.6, "formation_energy_eV_per_atom": -0.05, "structure_is_from": "Alexandria"}, {"formula": "AuBi2", "space_group": "Pa-3", "share_of_atoms": 0.3, "formation_energy_eV_per_atom": -0.003, "structure_is_by_analogy": true}, {"formula": "Bi", "share_of_atoms": 0.1}], "energy_above_that_mixture_meV_per_atom": 77}, "notes_on_the_results": {"notes": ["The crystal's relaxation moved far from the starting structure.", "The crystal's strongest bonds, judged by their lengths, formed layers before its relaxation, and now form a three-dimensional network. A bond that joins them, Au–Bi, has shortened from 3.43 to 3.09 Å.", "Started from a learned potential's guess instead, DFT relaxes the crystal into another form, which isn't clearly lower.", "No lower state came from starting with parallel or opposed spins."], "on_the_method": {"known_error": "On compounds with a large volume per atom in our tests, it missed measured formation enthalpies by 0.06 eV per atom and volumes by 1.7% on average. Its competing phases and elements may have used any of our builds. Put on one zero, their energies agreed within 0.13 meV per atom in nine of ten, but about one magnetic run in fifty ended in another state."}}, "run_times": {"relaxation_and_ground_state": ["The learned potential PET-MAD, first guess at the structure, which DFT may not use (10 atoms): 11 s on 4 vCPUs (Intel Xeon).", "Our DFT code, r²SCAN+rVV10 single point, 4 runs (10 atoms): from 14 s (135 k-points, light settings) to 24 s (36 k-points, spin-polarised) on 4 vCPUs (Intel Xeon), summing to 82 s.", "Our DFT code, r²SCAN+rVV10 single point, 15 runs: from 4 s (10 atoms, 144 k-points, light settings) to 90 s (20 atoms, 72 k-points, spin-polarised, light settings) on 16 vCPUs, summing to 5.1 min.", "Our DFT code, r²SCAN+rVV10 relaxation, 5 runs (10 atoms): from 9 s (60 k-points, 2 steps) to 65 s (405 k-points, 8 steps) on 16 vCPUs (Intel Xeon), summing to 2.7 min.", "Our DFT code, r²SCAN+rVV10 single point with band energies (10 atoms, 200 k-points, bands at 241 k-points): 26 s on 16 vCPUs (Intel Xeon).", "Our DFT code, r²SCAN+rVV10 single point with density of states (10 atoms, 80 k-points, 640-point k-mesh for the density of states): 19 s on 16 vCPUs (Intel Xeon).", "Our DFT code, r²SCAN+rVV10+SOC single point with density of states (10 atoms, 80 k-points, 640-point k-mesh for the density of states): 1.9 min on 16 vCPUs (Intel Xeon).", "Together these used 2.9 vCPU-hours."]}}